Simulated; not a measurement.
{"formula": "AgSnAsSe3", "space_group": "P2_1/m", "property": "band gap under pressure", "method": {"name": "r²SCAN+rVV10, from cells of slightly less and more volume with the shape and atoms relaxed, at 0 K", "program": "dft", "known_error": "In our tests of r²SCAN on nine mostly stiff crystals without moments, the gap's dE/d ln V was on average 1.0 eV from the measured one and its dE/dP 7 meV per GPa, though a soft crystal's error per GPa can be many times that."}, "notes": ["Its molecules, chains or layers are only weakly bound to one another, so the modulus, and any slope per GPa, is rough.", "The slopes leave out spin–orbit coupling, which can change them.", "The remaining notes are on the crystal's structure and ground state.", "r²SCAN+rVV10 puts Cu's and Ag's filled d levels too high, so such a compound's gap is typically 0.6 to 1.1 eV too narrow, and can close."], "caution": "Some of these results are doubtful; see the notes after them.", "values": {"gap_slope_with_pressure_meV_per_GPa": -54.7, "gap_slope_with_log_volume_eV": 1.35, "least_direct_gap_slope_with_log_volume_eV": 0.88, "hydrostatic_bulk_modulus_GPa": 24.7}, "structure": {"cell": {"a": 8.227, "b": 3.892, "c": 9.232, "beta": 102.38}, "sites": [["Ag", "2e", 0.0818, 0.25, 0.0995], ["Sn", "2e", 0.219, 0.25, 0.7776], ["As", "2e", 0.6863, 0.25, 0.6064], ["Se", "2e", 0.1069, 0.25, 0.3872], ["Se", "2e", 0.5654, 0.25, 0.3422], ["Se", "2e", 0.7253, 0.25, -0.007]], "relaxed_in": "r²SCAN+rVV10", "starting_structure": "a calculated one from the Alexandria database"}, "ground_state": {"method": "r²SCAN+rVV10", "program": "dft", "energy_above_hull_meV_per_atom": 97, "band_gap_eV": 0.58, "band_gap_with_spin_orbit_eV": 0.56, "magnetic_order": "none"}, "notes_on_the_results": {"notes": ["With 2% less and more volume (steps of 0.02 in ln V), and the shape and atoms relaxed, the pressure changes by +0.54 and −0.45 GPa, which is a bulk modulus of 24.7 GPa. Each 1% of volume changes a by 0.74%, b by −0.06% and c by 0.17%, and the angles too.", "The r²SCAN+rVV10 gap changes by −26 meV when squeezed and by +28 meV when stretched, so dE/d ln V is 1.35 eV and dE/dP is −54.7 meV per GPa.", "The least direct gap changes by −15 meV when squeezed and by +20 meV when stretched, so its dE/d ln V is 0.88 eV and its dE/dP is −35.9 meV per GPa.", "A slope of under 1 eV in the volume is within the method's error, so even its sign is unsure."]}, "run_times": {"this_property": ["r²SCAN+rVV10 relaxation in a fixed cell, 7 runs (12 atoms, 140 k-points): from 17 s (6 steps) to 53 s (7 steps) on 16 vCPUs, summing to 3.7 min.", "r²SCAN+rVV10 single point with band energies, 3 runs (12 atoms, 80 k-points): from 7 s (bands at 48 k-points) to 11 s (bands at 47 k-points) on 16 vCPUs (Intel Xeon), summing to 27 s.", "Together these used 66 vCPU-minutes."]}}